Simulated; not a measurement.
{"material": "amorphous SiO₂/largely crystalline HfO₂ with an oxide layer of 50% Mg and 50% Sm", "family": "dipole layers between amorphous silica and largely crystalline hafnia", "design": {"dopant": "Mg", "codopant": "Sm", "share": 50}, "added_cations_1e14_per_cm2": {"Mg": 3.63, "Sm": 3.63}, "method": "Learned potentials made this structure. NEP89 quenched the two films, and PET-MAD relaxed them, and then, with every mass set to 25 u, melted the middle of the stack at 5000 K, held it at 3200 K for 4.5 ps, cooled it to 1400 K in 9 ps and then to 100 K, and relaxed it. r²SCAN in our DFT code at 500 eV (PAW, Γ point, dipole correction) then relaxed it for up to 12 steps, towards 0.12 eV/Å. Atoms tagged 0 stayed where the potentials put them, and those tagged 2 moved as one body. The undoped stacks' and crystalline oxides' values were calculated beforehand in our DFT code, with the same PAW files. A threshold shift is the vacuum step of a blank, which is the same stack with a layer of HfO₂, less this stack's. The learned potential is poor for open 4f shells, so it melted Y in place of Sm, and only the DFT relaxation tells the two apart. There Sm is trivalent, with its 4f electrons held in the core, so their levels are left out of the gap.", "check_against_measurements": "This method missed its check: for six elements, differences between mean shifts were 0.32 V off, where 0.25 was allowed and predicting no change gives 0.44. That supports a large change's direction, and not its size. The other quantities are unchecked. No measured shift was compared for Sm.", "limits": "There is no silicon channel, gate metal or fixed charge, and the layer was put at the interface by hand. The potentials have no explicit long-range electrostatics. PET-MAD's energies favour large dipoles more than r²SCAN's do, so it probably exaggerates differences between layers. The slab's free faces can set its gap. The melt's height is fixed by an assumed volume for each oxide, which the added thickness mostly repeats.", "note": "This is one small glass. Its step scatters from glass to glass by 0.6 to 1.2 V, depending on the layer, so only the mean of many is a prediction. A state's shares are as our DFT code divides it among the atoms, and another division would give other shares.", "caution": "Some of these results are doubtful; see the notes after them.", "zero_of_the_shifts": "The blank only adds HfO₂ to HfO₂, which should shift nothing, yet its vacuum step lies 0.26 ± 0.05 V from that of the stack with no layer, for an unknown cause. So the zero of these shifts is unsure by about that much, and those from the blank were mostly more negative than the measured ones.", "threshold_shift_of_all_cells_V": {"mean": -0.436, "standard_error": 0.072, "cells": 128, "mean_from_the_stack_with_no_layer": -0.172}, "r2SCAN": {"vacuum_step_hafnia_less_silica_eV": 0.949, "slab_gap_eV": 2.768, "highest_filled_state_shares": {"O": 0.95, "Si": 0.0, "Hf": 0.05, "Mg": 0.0, "Sm": 0.0}, "lowest_empty_state_shares": {"O": 0.6, "Si": 0.39, "Hf": 0.0, "Mg": 0.0, "Sm": 0.0}, "threshold_shift_V": -2.345, "largest_force_left_eV_per_angstrom": 0.497, "dopants": {"Mg": {"effective_coordination_number": 4.49, "oxygen_bond_angstrom": 2.019, "share_of_its_oxygens_on_Si": 0.39, "share_of_its_oxygens_on_Hf": 0.72}, "Sm": {"effective_coordination_number": 5.31, "oxygen_bond_angstrom": 2.317, "share_of_its_oxygens_on_Si": 0.59, "share_of_its_oxygens_on_Hf": 0.41}}, "Si_O_Si_bridges": 40, "oxygens_on_one_Si": 15, "O_O_bonds": 0}, "structure_from_the_learned_potentials": {"cell_angstrom": [10.5, 10.5, 29.0], "elements": "O O Si O Si O O O O O Si Si O O O O O O O Si O O Si O O O O O Si O O O O Si O Si O Si O O Si O O O Si O O O Si O Si Si Si Si Si O O O O O O O O O Si Si Si Si O Si O Si O O O Hf O O O O O O O Hf Hf O O O O O Hf Hf O O O O O O Hf Hf O O Hf O Hf O O Hf Hf O Hf Hf O O Hf O Hf O O Hf O O O O O O Hf O Hf O O Hf O O O Hf O Hf Hf O O Hf Hf O O Mg O Sm Mg O Mg O O O Sm Mg Sm O O Sm O O", "tags": "111011001000011111000100110010101011101010011011010000000011000001111111212212121112222111212211112111111221122112221222212122221122111211222112111111111111111111", "positions_angstrom": [[2.107, 1.411, 10.772], [9.581, 8.931, 14.961], [1.346, 0.686, 9.531], [2.556, 7.418, 8.897], [2.619, 1.74, 12.303], [6.852, 2.034, 12.319], [2.048, 0.667, 8.07], [3.734, 3.728, 6.136], [1.384, 9.62, 10.002], [0.396, 8.59, 7.852], [4.088, 7.032, 8.546], [5.14, 9.681, 7.017], [4.251, 5.845, 7.459], [1.212, 6.205, 12.356], [3.692, 7.044, 15.545], [6.852, 4.913, 12.67], [0.169, 7.369, 10.136], [1.538, 8.298, 14.257], [7.866, 5.01, 7.747], [4.957, 4.532, 6.821], [5.914, 10.472, 8.219], [8.203, 10.479, 9.56], [1.022, 4.642, 8.71], [4.654, 8.32, 7.756], [8.982, 1.971, 11.092], [6.185, 9.029, 10.333], [7.579, 8.41, 8.048], [7.849, 2.363, 8.487], [8.444, 1.895, 12.645], [9.134, 9.117, 5.975], [8.694, 0.463, 13.449], [1.551, 3.405, 7.798], [7.287, 4.398, 10.11], [1.189, 8.236, 9.2], [1.717, 2.916, 12.975], [10.401, 6.744, 11.587], [5.452, 0.666, 13.995], [7.139, 3.821, 8.567], [4.778, 7.791, 12.234], [9.204, 5.132, 5.604], [0.008, 7.771, 14.253], [6.347, 9.361, 5.942], [3.873, 10.435, 6.344], [0.902, 4.623, 10.212], [5.509, 2.046, 13.204], [7.524, 7.031, 5.861], [7.17, 6.922, 11.167], [2.496, 0.713, 13.587], [2.306, 0.413, 6.486], [4.207, 2.172, 12.229], [7.704, 5.474, 6.199], [7.001, 9.549, 9.042], [0.225, 5.644, 5.992], [2.143, 3.384, 6.256], [7.676, 8.526, 6.422], [5.615, 3.677, 8.037], [6.231, 4.824, 5.792], [2.024, 1.841, 5.753], [4.918, 6.691, 9.864], [10.387, 1.317, 9.136], [0.423, 7.21, 5.536], [0.58, 5.734, 7.586], [1.295, 9.807, 5.82], [1.266, 4.502, 5.427], [0.193, 8.676, 6.26], [5.705, 7.619, 10.968], [7.635, 5.375, 11.357], [8.825, 1.472, 9.568], [9.26, 5.54, 11.649], [5.809, 4.852, 13.911], [4.22, 5.134, 13.612], [6.03, 10.252, 15.182], [9.14, 6.837, 21.738], [9.094, 2.416, 17.872], [7.391, 9.59, 23.512], [5.643, 8.301, 23.132], [2.213, 10.499, 17.702], [2.145, 4.317, 21.548], [3.797, 5.427, 19.991], [3.894, 1.907, 23.57], [3.731, 2.223, 16.095], [3.652, 0.326, 19.894], [5.693, 3.255, 14.292], [9.147, 3.058, 23.136], [0.392, 0.473, 22.038], [5.648, 4.309, 21.551], [0.396, 1.907, 23.565], [1.815, 4.111, 15.187], [0.391, 0.204, 19.829], [7.552, 0.144, 19.811], [9.141, 8.302, 23.13], [9.173, 9.282, 19.409], [3.888, 9.591, 23.506], [7.392, 7.15, 23.558], [1.954, 2.584, 17.912], [4.011, 8.334, 19.414], [9.182, 7.793, 17.91], [5.453, 5.528, 17.895], [7.392, 5.718, 22.032], [5.779, 9.366, 19.317], [7.364, 5.453, 19.907], [2.261, 5.344, 17.82], [7.472, 6.726, 18.294], [9.414, 10.382, 17.619], [2.2, 9.298, 19.435], [3.89, 7.152, 23.558], [3.892, 4.347, 23.504], [2.11, 4.055, 19.396], [0.384, 6.665, 18.284], [0.388, 9.593, 23.503], [3.891, 5.72, 22.032], [9.188, 0.255, 15.631], [4.714, 9.649, 15.909], [7.396, 1.905, 23.573], [3.893, 0.473, 22.044], [0.394, 4.348, 23.499], [2.048, 2.142, 15.035], [5.646, 9.56, 21.553], [2.143, 6.84, 21.734], [5.647, 3.056, 23.139], [2.145, 1.588, 21.75], [7.441, 8.113, 19.761], [5.642, 6.834, 21.742], [9.151, 5.331, 17.992], [2.14, 9.563, 21.548], [9.145, 4.312, 21.549], [2.145, 3.059, 23.134], [5.646, 1.584, 21.757], [3.763, 1.375, 18.033], [2.005, 7.887, 17.777], [9.143, 1.588, 21.752], [7.394, 0.47, 22.045], [0.548, 5.495, 19.877], [0.424, 8.153, 19.708], [0.287, 2.971, 19.687], [2.141, 8.304, 23.127], [5.57, 0.509, 18.133], [5.572, 4.293, 19.482], [0.392, 5.722, 22.026], [7.397, 4.346, 23.506], [9.136, 9.563, 21.552], [8.958, 3.883, 19.341], [0.317, 1.485, 18.221], [0.393, 7.152, 23.554], [0.392, 1.306, 15.859], [3.74, 6.673, 18.459], [4.047, 3.022, 19.151], [3.141, 6.937, 13.295], [7.386, 1.344, 18.161], [10.292, 6.304, 14.802], [5.654, 7.606, 15.711], [9.149, 3.027, 13.522], [7.071, 3.009, 19.205], [6.153, 5.743, 15.187], [2.686, 8.979, 16.016], [8.212, 9.044, 13.3], [0.24, 4.473, 13.588], [9.803, 7.902, 12.669], [7.219, 0.593, 16.01], [3.734, 4.807, 16.014], [6.168, 8.107, 17.6], [6.754, 8.912, 14.569]]}, "structure_after_r2SCAN": {"cell_angstrom": [10.5, 10.5, 29.0], "elements": "O O Si O Si O O O O O Si Si O O O O O O O Si O O Si O O O O O Si O O O O Si O Si O Si O O Si O O O Si O O O Si O Si Si Si Si Si O O O O O O O O O Si Si Si Si O Si O Si O O O Hf O O O O O O O Hf Hf O O O O O Hf Hf O O O O O O Hf Hf O O Hf O Hf O O Hf Hf O Hf Hf O O Hf O Hf O O Hf O O O O O O Hf O Hf O O Hf O O O Hf O Hf Hf O O Hf Hf O O Mg O Sm Mg O Mg O O O Sm Mg Sm O O Sm O O", "tags": "111011001000011111000100110010101011101010011011010000000011000001111111212212121112222111212211112111111221122112221222212122221122111211222112111111111111111111", "positions_angstrom": [[2.086, 1.382, 10.74], [9.43, 8.919, 14.573], [1.318, 0.677, 9.521], [2.556, 7.418, 8.897], [2.385, 1.674, 12.337], [6.59, 2.08, 12.102], [2.048, 0.667, 8.07], [3.734, 3.728, 6.136], [1.334, 9.618, 9.992], [0.396, 8.59, 7.852], [4.088, 7.032, 8.546], [5.14, 9.681, 7.017], [4.251, 5.845, 7.459], [0.885, 5.805, 12.421], [3.552, 6.863, 15.12], [7.324, 4.723, 12.768], [0.261, 7.311, 10.151], [1.313, 8.113, 13.739], [7.866, 5.01, 7.747], [4.957, 4.532, 6.821], [5.914, 10.472, 8.219], [8.202, 10.482, 9.539], [1.022, 4.642, 8.71], [4.654, 8.32, 7.756], [8.853, 2.069, 11.046], [6.284, 8.964, 10.356], [7.579, 8.41, 8.048], [7.849, 2.363, 8.487], [8.14, 1.711, 12.491], [9.134, 9.117, 5.975], [8.333, 0.172, 12.952], [1.551, 3.405, 7.798], [7.036, 4.382, 10.092], [1.189, 8.236, 9.2], [1.239, 2.661, 12.908], [10.314, 6.467, 11.446], [5.25, 0.59, 13.649], [7.139, 3.821, 8.567], [4.443, 7.898, 11.989], [9.204, 5.132, 5.604], [-0.196, 7.646, 14.06], [6.347, 9.361, 5.942], [3.873, 10.435, 6.344], [1.074, 4.676, 10.216], [5.311, 2.072, 13.111], [7.524, 7.031, 5.861], [6.939, 6.806, 11.395], [2.372, 0.589, 13.578], [2.306, 0.413, 6.486], [3.901, 2.357, 12.359], [7.704, 5.474, 6.199], [7.001, 9.549, 9.042], [0.225, 5.644, 5.992], [2.143, 3.384, 6.256], [7.676, 8.526, 6.422], [5.615, 3.677, 8.037], [6.231, 4.824, 5.792], [2.024, 1.841, 5.753], [4.984, 6.662, 9.793], [10.365, 1.33, 9.129], [0.423, 7.21, 5.536], [0.58, 5.734, 7.586], [1.295, 9.807, 5.82], [1.266, 4.502, 5.427], [0.193, 8.676, 6.26], [5.591, 7.626, 10.968], [7.559, 5.298, 11.3], [8.803, 1.478, 9.557], [9.156, 5.38, 11.106], [6.09, 4.775, 13.827], [4.654, 5.164, 13.198], [5.834, 10.109, 14.782], [8.865, 6.578, 21.246], [8.845, 2.217, 17.387], [7.116, 9.331, 23.019], [5.368, 8.042, 22.639], [1.995, 10.369, 17.242], [1.87, 4.058, 21.056], [3.531, 5.216, 19.506], [3.619, 1.648, 23.078], [3.727, 2.106, 15.8], [3.338, 0.125, 19.445], [5.724, 3.206, 14.25], [8.872, 2.799, 22.644], [0.117, 0.214, 21.545], [5.373, 4.05, 21.059], [0.121, 1.648, 23.072], [1.79, 4.057, 14.914], [0.133, -0.052, 19.344], [7.305, -0.114, 19.336], [8.866, 8.043, 22.638], [8.921, 9.031, 18.897], [3.613, 9.332, 23.013], [7.117, 6.89, 23.066], [1.694, 2.398, 17.275], [3.737, 8.143, 18.962], [8.906, 7.568, 17.383], [5.144, 5.289, 17.445], [7.117, 5.459, 21.539], [5.569, 9.076, 18.871], [7.118, 5.216, 19.379], [2.009, 5.173, 17.378], [7.234, 6.474, 17.733], [9.146, 10.2, 17.129], [1.909, 9.079, 18.946], [3.614, 6.892, 23.065], [3.617, 4.088, 23.011], [1.84, 3.877, 18.903], [0.13, 6.451, 17.685], [0.113, 9.334, 23.01], [3.616, 5.461, 21.539], [8.941, 0.283, 15.129], [4.548, 9.498, 15.52], [7.121, 1.646, 23.08], [3.618, 0.214, 21.551], [0.119, 4.089, 23.007], [1.897, 2.068, 15.057], [5.371, 9.301, 21.061], [1.868, 6.581, 21.241], [5.372, 2.796, 22.646], [1.87, 1.328, 21.257], [7.214, 7.841, 19.262], [5.367, 6.575, 21.249], [8.895, 5.064, 17.412], [1.865, 9.304, 21.055], [8.87, 4.053, 21.056], [1.87, 2.8, 22.642], [5.37, 1.325, 21.264], [3.597, 1.14, 17.684], [1.754, 7.731, 17.254], [8.868, 1.329, 21.26], [7.119, 0.211, 21.552], [0.216, 5.252, 19.321], [0.165, 7.9, 19.165], [0.073, 2.732, 19.178], [1.866, 8.044, 22.635], [5.347, 0.254, 17.735], [5.321, 4.057, 19.03], [0.116, 5.463, 21.534], [7.122, 4.087, 23.014], [8.861, 9.304, 21.059], [8.73, 3.683, 18.838], [0.056, 1.25, 17.759], [0.118, 6.893, 23.061], [0.171, 1.174, 15.53], [3.432, 6.503, 18.007], [3.751, 2.825, 18.733], [2.968, 6.603, 12.965], [7.157, 1.101, 17.717], [10.196, 6.323, 14.95], [5.445, 7.516, 15.294], [8.817, 2.481, 13.72], [6.807, 2.789, 18.692], [6.367, 5.7, 15.096], [2.454, 8.939, 15.482], [8.0, 8.757, 12.943], [-0.175, 4.252, 13.793], [9.53, 7.498, 12.527], [6.984, 0.464, 15.599], [3.857, 4.564, 15.689], [5.885, 7.868, 17.173], [6.523, 8.759, 14.15]]}, "notes_on_the_results": {"known_limit": "Where our DFT code holds a lanthanide's 4f shell in the core, it uses pslibrary's PAW files with an added f projector. That projector was set by agreement with VASP, so a repeat in VASP isn't wholly independent. "}, "run_times": ["melt and quench of 2 cells with the learned potential PET-MAD, 64 runs (162 atoms): 2,073 to 5,385 s each on 4 vCPUs (AMD EPYC, Intel Xeon).", "r²SCAN relaxation in our DFT code, 128 runs (162 atoms): 126 to 837 s each on 16 vCPUs (AMD EPYC, Intel Xeon).", "HSE06 single point in our DFT code, 4 runs (162 atoms): 454 to 574 s each on 16 vCPUs (AMD EPYC)."]}